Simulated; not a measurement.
{"formula": "Zr2OsPtBi2", "space_group": "I-42d", "property": "Bader charges", "method": {"name": "r²SCAN, with Bader's analysis of the density", "program": "our DFT code", "known_error": "In our tests on over 100 crystals, our DFT code's and VASP's mean charges of an element differed by 0.01 e in the median, and by about 0.3 e at most, in perchlorates, where our DFT code's match a calculation with all the electrons."}, "notes": ["A Bader charge is not an oxidation state: in a salt it's usually smaller, and in an alloy it also counts how the atoms share the space.", "Our own script averages the atoms' charges, and gives any maximum of the density on a bond between two like atoms of a non-metal or metalloid to those atoms.", "The values leave out spin–orbit coupling.", "The remaining notes are on the crystal's structure and ground state.", "Without spin–orbit coupling, the gap in r²SCAN of a compound of Pb, Bi or Po can be far wider than the real one, as it is in PbTe and Bi₂Te₃."], "values": {"mean_charges_e": {"Zr": 1.63, "Os": -1.56, "Pt": -1.61, "Bi": -0.05}, "mean_basin_volumes_Å3": {"Zr": 15.5, "Os": 25.8, "Pt": 26.1, "Bi": 26.4}}, "structure": {"cell": {"a": 6.478, "c": 12.929}, "sites": [["Zr", "8d", 0.2459, 0.25, 0.125], ["Os", "4a", 0, 0, 0], ["Pt", "4b", 0, 0, 0.5], ["Bi", "8d", 0.7566, 0.25, 0.125]], "relaxed_in": "r²SCAN", "starting_structure": "a calculated one from the Open Quantum Materials Database"}, "ground_state": {"method": "r²SCAN", "program": "our DFT code", "energy_above_hull_meV_per_atom": 0, "magnetic_order": "none"}, "run_times": {"this_property": ["Our DFT code, r²SCAN single point with Bader charges (12 atoms, 147 k-points): 21 s on 4 vCPUs (AMD EPYC)."]}}